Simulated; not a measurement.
{"formula": "Ca4PtIn", "space_group": "C2/c", "property": "plasma frequency and Fermi velocity", "method": {"name": "r²SCAN", "program": "The DFT code and BoltzTraP2 26.3.1", "known_error": "In our tests on 28 metals, its plasma frequencies missed the measured ones by 13% in the median and were mostly too high, most of all in the magnets Fe and FeSn, at 1.7 and 2.6 times the measured."}, "notes": ["BoltzTraP2 interpolated the bands from 3476 irreducible k-points. The sums over the Fermi surface are at 300 K, without spin–orbit coupling. The plasma frequency is Drude's, unscreened. All electrons are taken to have one mean free path λ, which isn't calculated. Correlations that make electrons heavier are left out."], "values": {"plasma_frequency_eV": 2.42, "rms_fermi_velocity_1e5_m_per_s": 3.32, "resistivity_times_mean_free_path_1e-16_ohm_m2": 30.2, "lowest_plasma_frequency_eV": 2.17, "highest_plasma_frequency_eV": 2.65, "resistivity_times_mean_free_path_along_best_axis_1e-16_ohm_m2": 25.8, "resistivity_times_mean_free_path_along_worst_axis_1e-16_ohm_m2": 36.7}, "structure": {"cell": {"a": 9.146, "b": 13.954, "c": 6.032, "beta": 110.63}, "sites": [["Ca", "8f", 0.1151, 0.17, 0.062], ["Ca", "8f", 0.2099, 0.4293, 0.3517], ["Pt", "4e", 0, 0.0012, 0.25], ["In", "4e", 0, 0.6322, 0.25]], "relaxed_in": "r²SCAN", "starting_structure": "a calculated one from the Alexandria database"}, "ground_state": {"method": "r²SCAN", "program": "dft", "energy_above_hull_meV_per_atom": 57, "magnetic_order": "none"}, "notes_on_the_results": {"notes": ["The plasma frequency is 2.65 eV normal to the bc plane, 2.41 along b and 2.17 along c, with a root mean square of 2.42. On their own k-mesh, these sums have 0.61 states per eV and atom at the Fermi level.", "The resistivity times λ is 25.8 × 10⁻¹⁶ Ω m² at 2° from the normal to the bc plane, 30.0 along b and 36.7 at 2° from c, with a harmonic mean of 30.2."]}, "run_times": {"this_property": ["r²SCAN single point with band energies, 11 runs (12 atoms, 147 k-points): from 18 s (bands at 69 k-points) to 60 s (bands at 1,158 k-points) on 16 vCPUs (AMD EPYC), summing to 7.4 min.", "BoltzTraP2, band interpolation and Boltzmann transport, 4 runs (12 atoms, 7 bands): from 2 s (69 irreducible k-points) to 8 s (1,256 irreducible k-points) on 4 vCPUs (AMD EPYC), summing to 17 s.", "BoltzTraP2, band interpolation and Boltzmann transport (12 atoms, 7 bands, 3,476 irreducible k-points): 25 s on 32 vCPUs (AMD EPYC).", "Together these used 2.2 vCPU-hours."]}}